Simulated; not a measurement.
{"formula": "K2BiScSe4", "space_group": "P2/m", "property": "spin–orbit splittings at the band edges", "method": {"name": "r²SCAN with spin–orbit coupling", "program": "dft", "known_error": "In our tests on 11 semiconductors with no atom heavier than tellurium, r²SCAN's split-off energies were typically 5% under the measured ones (in Carrier and Wei, arXiv:cond-mat/0403409), while its gaps are usually too narrow, and its spin splittings have had only one test against measurement (Sakano et al., arXiv:1205.3005)."}, "notes": ["The bands, and so the gap, were made self-consistent with spin–orbit coupling, with no atom moved.", "The crystal has an inversion, which with time reversal keeps every level twofold, so no band's spins are split.", "Coordinates of k are in the reciprocal axes of the conventional cell.", "The remaining notes are on the crystal's structure and ground state.", "Without spin–orbit coupling, the gap in r²SCAN+rVV10 of a compound of Pb, Bi or Po can be far wider than the real one, as it is in PbTe and Bi₂Te₃.", "With spin–orbit coupling a gap in r²SCAN+rVV10 is usually too narrow, so it needn't be nearer the real one than the gap without."], "structure": {"cell": {"a": 7.206, "b": 4.11, "c": 7.891, "beta": 107.21}, "sites": [["K", "1a", 0, 0, 0], ["K", "1e", 0.5, 0.5, 0], ["Bi", "1f", 0, 0.5, 0.5], ["Sc", "1g", 0.5, 0, 0.5], ["Se", "2m", 0.2546, 0, 0.709], ["Se", "2n", 0.2823, 0.5, 0.2997]], "relaxed_in": "r²SCAN+rVV10", "starting_structure": "a calculated one from the Alexandria database"}, "values": {"r²SCAN_gap_without_the_coupling_eV": 1.99, "r²SCAN_gap_with_the_coupling_eV": 1.59, "valence_top_at": "zone-boundary point k = (0.5, 0, 0)", "conduction_bottom_at": "zone-boundary point k = (0, 0, 0.5)", "valence_spin_splitting_meV": 0, "valence_spin_splitting_coefficient_α_eV_Å": 0, "conduction_spin_splitting_meV": 0, "conduction_spin_splitting_coefficient_α_eV_Å": 0}, "ground_state": {"method": "r²SCAN+rVV10", "program": "dft", "energy_above_hull_meV_per_atom": 11, "magnetic_order": "none"}, "notes_on_the_results": {"notes": ["Without the coupling, neither edge is a threefold level that lies clear of the other bands, so no split-off energy is given."]}, "run_times": {"this_property": ["r²SCAN single point, 2 runs (8 atoms): 4 s (48 k-points) and 17 s (168 k-points) on 4 vCPUs.", "r²SCAN single point with band energies, 2 runs (8 atoms, 48 k-points): 7 s (bands at 26 k-points) and 13 s (bands at 97 k-points) on 4 vCPUs.", "r²SCAN+SOC single point with band energies (8 atoms, 48 k-points, with a search for the band edges over many further k-points): 13 s on 16 vCPUs (Intel Xeon).", "Together these used 6.2 vCPU-minutes."]}}